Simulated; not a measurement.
{"formula": "CuAlSe2", "space_group": "I-42d", "property": "a U for most anions' p and metals' d shells, and the gap", "method": {"name": "ACBN0, starting from the crystal as relaxed in r²SCAN", "program": "Octopus 16.4; Quantum ESPRESSO 7.5", "run_in": "PBEsol+U by ACBN0", "as_run": ["Octopus calculated a U, less its J, for each shell below, from its own orbitals and occupations by ACBN0, self-consistently in PBEsol, without spin or spin–orbit coupling and with no atom moved."], "by_quantity": ["band gap: PBEsol with ACBN0's U's"], "in_general": "ACBN0 gives most anions' p shells and most metals' filled or filling d shells a U, from their Hartree–Fock energy, self-consistently in PBEsol without spin–orbit coupling. Its orbitals aren't orthogonalised, which can change gaps by 1 eV. A magnet starts from its ground state's order, and its orbitals' states aren't searched. On 67 crystals, four magnetic, our tests missed measured gaps by 0.5 eV on average, and by up to 2.4. Octopus calculates the U's and the bands, and Quantum ESPRESSO checks the gap with the same U's. Our own scripts read the gaps from them."}, "notes": ["Octopus calculated a U, less its J, for each shell below, from its own orbitals and occupations by ACBN0, self-consistently in PBEsol, without spin or spin–orbit coupling and with no atom moved.", "Hubbard U: Cu 3d 5.53 and Se 4p 3.04 eV. No other shell gets one. A state counts towards a U by its share on that shell, so the U is smaller, often by half, where the shell's band mixes with another.", "The band edges were sought on the k-mesh, and at the ground state's own edges and nearest valleys."], "structure": {"cell": {"a": 5.595, "c": 11.049}, "sites": [["Cu", "4a", 0, 0, 0], ["Al", "4b", 0, 0, 0.5], ["Se", "8d", 0.2526, 0.25, 0.125]], "relaxed_in": "r²SCAN", "starting_structure": "a measured one from the Crystallography Open Database"}, "values": {"band_gap_by_ACBN0_in_eV": 1.93, "mean_U_of_the_most_electronegative_anion's_p_shell_by_ACBN0_in_eV": 3.0}, "notes_on_the_results": {"notes": ["Band gap: those U's give 1.93 eV (Quantum ESPRESSO, which checks it, gives 1.96 eV). It is direct. In plain PBEsol, on the same structure, the gap is 0.88 eV."]}, "run_times": {"this_calculation": ["Octopus, PBEsol ACBN0 self-consistent DFT+U ground state with a second run without U (8 atoms, 32 k-points, 40×34×40 real-space grid): 16 min on 16 vCPUs (Intel Xeon)."]}}